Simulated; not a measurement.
{"formula": "Zr5CuIn4", "space_group": "P4/mmm", "property": "Bader charges", "method": {"name": "r²SCAN, with Bader's analysis of the density", "program": "our DFT code", "known_error": "In our tests on over 100 crystals, our DFT code's and VASP's mean charges of an element differed by 0.01 e in the median, and by about 0.3 e at most, in perchlorates, where our DFT code's match a calculation with all the electrons."}, "notes": ["Sites are numbered by element in the order of the structure's list, and are given only where an element's atoms differ by 0.05 e or more.", "A Bader charge is not an oxidation state: in a salt it's usually smaller, and in an alloy it also counts how the atoms share the space.", "Our own script averages the atoms' charges, and gives any maximum of the density on a bond between two like atoms of a non-metal or metalloid to those atoms.", "Electrons between the atoms, as in an electride, count as an atom's unless the density has a maximum there."], "structure": {"cell": {"a": 3.13, "c": 21.383}, "sites": [["Zr", "1a", 0, 0, 0], ["Zr", "2g", 0, 0, 0.2096], ["Zr", "2g", 0, 0, 0.417], ["Cu", "1d", 0.5, 0.5, 0.5], ["In", "2h", 0.5, 0.5, 0.1046], ["In", "2h", 0.5, 0.5, 0.3128]], "relaxed_in": "r²SCAN", "starting_structure": "a calculated one from the Alexandria database"}, "values": {"mean_charges_e": {"Zr": 0.93, "Cu": -1.2, "In": -0.87}, "charges_of_unlike_sites_e": {"Zr1": 0.87, "Zr2": 0.87, "Zr3": 1.03}, "mean_basin_volumes_Å3": {"Zr": 17.9, "Cu": 19.0, "In": 25.3}}, "ground_state": {"method": "r²SCAN", "program": "our DFT code", "energy_above_hull_meV_per_atom": 34, "magnetic_order": "none"}, "run_times": {"this_property": ["Our DFT code, r²SCAN single point with Bader charges (10 atoms, 484 k-points): 31 s on 4 vCPUs (AMD EPYC)."]}}